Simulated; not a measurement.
{"formula": "Y2Ti2O7", "space_group": "Cmc2_1", "property": "phonon spectrum", "method": {"name": "harmonic phonons by finite displacements in r²SCAN", "program": "Our DFT code for the forces and phonopy 4.13 for the interpolation, with our own scripts for the force constants and sums", "known_error": "In our tests of r²SCAN, 11 of 136 crystals with a measured structure had an imaginary mode, and in 7 crystals whose lowest mode was at 20i to 73i cm⁻¹, VASP's lay within 9 cm⁻¹ of it."}, "notes": ["The force constants are from frozen waves at 6 distinct wavevectors, on a superlattice that is at least 7 Å across.", "The LO–TO splitting is from Born charges and ε∞ found by perturbation theory in our DFT code with r²SCAN.", "The optical frequencies at Γ are without the shift of the longitudinal modes.", "The zone's boundary is listed only where a wave doubles the cell.", "The dispersion's lines are in the reciprocal axes of the conventional cell, and run from Γ up to the wave that doubles the primitive cell. A point with * is interpolated, which is least sure for the lowest branches, and can make a real mode imaginary. At ζ = 0 the longitudinal modes have their shift for that direction. On a superlattice under 10 Å across, a low mode with * can be off by half or more, as one was in our test of HfVGe.", "A negative frequency is an imaginary one.", "Wavevectors q are in the reciprocal axes of the conventional cell. After ≡ comes the shortest equivalent one.", "The remaining notes are on the crystal's structure and ground state.", "In a wide-gap oxide of Ti, V, Nb, Ta, Mo or W, the gap in r²SCAN is typically 0 to 15% below the measured edge of absorption, by our tests."], "caution": "Some of these results are doubtful; see the notes after them.", "structure": {"cell": {"a": 3.704, "b": 25.003, "c": 5.611}, "sites": [["Y", "4a", 0, 0.0472, 0], ["Y", "4a", 0, 0.206, 0.4433], ["Ti", "4a", 0, 0.3377, 0.5011], ["Ti", "4a", 0, 0.4338, 0.0271], ["O", "4a", 0, 0.046, 0.5845], ["O", "4a", 0, 0.1476, 0.0683], ["O", "4a", 0, 0.2771, 0.707], ["O", "4a", 0, 0.2982, 0.235], ["O", "4a", 0, 0.3711, 0.8945], ["O", "4a", 0, 0.4113, 0.3652], ["O", "4a", 0, 0.4789, 0.7551]], "relaxed_in": "r²SCAN", "starting_structure": "a guess, made by putting other elements into another crystal's structure, and relaxing or resizing it with learned potentials"}, "values": {"has_imaginary_modes": true, "most_imaginary_frequency_cm-1": -90, "most_imaginary_at": "q = (1/2, 1/2, 0)", "highest_frequency_cm-1": 897, "optical_frequencies_at_gamma_cm-1": [52, 76, 76, 90, 93, 106, 110, 127, 143, 146, 155, 155, 168, 177, 187, 193, 197, 203, 220, 226, 233, 253, 255, 258, 268, 284, 295, 296, 301, 316, 324, 324, 338, 369, 376, 386, 387, 398, 399, 401, 442, 444, 448, 453, 456, 463, 490, 494, 517, 546, 567, 580, 582, 611, 616, 629, 632, 638, 669, 752, 776, 844, 888], "highest_longitudinal_frequency_at_gamma_cm-1": 897, "frequencies_at_zone_boundary_cm-1": {"q = (1/2, 1/2, 0)": [-90, -78, 57, 86, 88, 105, 120, 127, 140, 142, 157, 159, 168, 174, 182, 187, 189, 198, 208, 218, 229, 234, 245, 254, 263, 264, 275, 303, 304, 324, 329, 350, 353, 356, 367, 387, 394, 399, 408, 413, 421, 437, 442, 448, 450, 460, 475, 492, 497, 509, 514, 514, 515, 568, 574, 579, 585, 592, 682, 682, 714, 723, 786, 791, 842, 847], "q = (1/2, 1/2, 1/2)": [-78, -78, 46, 46, 87, 87, 109, 109, 131, 131, 150, 150, 159, 159, 180, 180, 198, 198, 217, 217, 226, 226, 250, 250, 267, 267, 281, 281, 313, 313, 334, 334, 357, 357, 374, 374, 403, 403, 415, 415, 430, 430, 456, 456, 464, 464, 492, 492, 498, 498, 513, 513, 552, 552, 573, 573, 586, 586, 676, 676, 713, 713, 794, 794, 847, 847], "q = (1, 0, 0) ≡ (0, 1, 0)": [31, 43, 46, 47, 82, 82, 100, 103, 104, 106, 119, 121, 141, 158, 180, 181, 183, 184, 195, 209, 220, 221, 223, 238, 252, 260, 260, 268, 281, 296, 299, 305, 317, 318, 323, 339, 373, 376, 393, 397, 400, 401, 403, 442, 448, 451, 453, 471, 474, 500, 520, 521, 546, 579, 583, 615, 616, 618, 632, 637, 644, 688, 776, 776, 888, 890], "q = (0, 0, 1/2)": [67, 67, 88, 88, 94, 94, 116, 116, 124, 124, 133, 133, 155, 155, 159, 159, 184, 184, 198, 198, 212, 212, 235, 235, 246, 246, 266, 266, 278, 278, 301, 301, 321, 321, 349, 349, 378, 378, 392, 392, 404, 404, 415, 415, 444, 444, 463, 463, 468, 468, 537, 537, 579, 579, 581, 581, 625, 625, 640, 640, 673, 673, 765, 765, 875, 875], "q = (1, 0, 1/2) ≡ (0, 1, 1/2)": [77, 77, 86, 86, 90, 90, 119, 119, 120, 120, 133, 133, 146, 146, 184, 184, 185, 185, 188, 188, 208, 208, 235, 235, 247, 247, 260, 260, 278, 278, 305, 305, 321, 321, 353, 353, 373, 373, 385, 385, 404, 404, 429, 429, 444, 444, 457, 457, 470, 470, 534, 534, 581, 581, 581, 581, 625, 625, 647, 647, 664, 664, 765, 765, 876, 876]}, "dispersion_cm-1": {"(ζ, 0, 0)": {"ζ = 0": [0, 0, 0, 52, 76, 85, 90, 93, 106, 110, 127, 143, 146, 155, 158, 168, 182, 187, 193, 197, 203, 223, 226, 233, 253, 255, 258, 268, 284, 295, 301, 301, 324, 324, 338, 369, 376, 376, 386, 387, 398, 401, 433, 442, 444, 453, 456, 463, 490, 494, 517, 530, 546, 567, 580, 601, 611, 616, 629, 638, 669, 752, 776, 796, 844, 888], "ζ = 1/2*": [-90, -78, 57, 87, 88, 106, 120, 128, 140, 142, 156, 159, 168, 174, 180, 183, 195, 202, 210, 211, 227, 235, 249, 253, 258, 266, 278, 300, 305, 323, 332, 347, 353, 357, 368, 388, 395, 397, 407, 415, 420, 438, 440, 446, 452, 460, 475, 492, 497, 509, 514, 514, 515, 568, 573, 579, 585, 592, 682, 682, 714, 723, 786, 791, 842, 847], "ζ = 1": [31, 43, 46, 47, 82, 82, 100, 103, 104, 106, 119, 121, 141, 158, 180, 181, 183, 184, 195, 209, 220, 221, 223, 238, 252, 260, 260, 268, 281, 296, 299, 305, 317, 318, 323, 339, 373, 376, 393, 397, 400, 401, 403, 442, 448, 451, 453, 471, 474, 500, 520, 521, 546, 579, 583, 615, 616, 618, 632, 637, 644, 688, 776, 776, 888, 890]}, "(0, ζ, 0)": {"ζ = 0": [0, 0, 0, 62, 75, 76, 93, 106, 110, 111, 127, 143, 150, 155, 168, 177, 185, 187, 193, 203, 219, 220, 231, 233, 255, 258, 260, 269, 284, 295, 296, 302, 316, 324, 324, 339, 369, 382, 387, 398, 399, 401, 414, 442, 444, 448, 453, 459, 490, 494, 517, 527, 546, 580, 582, 611, 616, 622, 632, 638, 642, 688, 776, 776, 888, 890], "ζ = 1/2*": [18, 24, 44, 54, 65, 83, 98, 105, 109, 112, 124, 130, 142, 157, 177, 178, 184, 185, 194, 206, 218, 220, 228, 235, 254, 259, 260, 269, 283, 296, 297, 303, 317, 321, 324, 339, 370, 379, 390, 398, 398, 402, 409, 442, 448, 449, 452, 463, 483, 498, 517, 525, 546, 579, 582, 612, 616, 621, 632, 638, 643, 688, 776, 776, 888, 890], "ζ = 1": [31, 43, 46, 47, 82, 82, 100, 103, 104, 106, 119, 121, 141, 158, 180, 181, 183, 184, 195, 209, 220, 221, 223, 238, 252, 260, 260, 268, 281, 296, 299, 305, 317, 318, 323, 339, 373, 376, 393, 397, 400, 401, 403, 442, 448, 451, 453, 471, 474, 500, 520, 521, 546, 579, 583, 615, 616, 618, 632, 637, 644, 688, 776, 776, 888, 890]}, "(0, 0, ζ)": {"ζ = 0": [0, 0, 0, 52, 75, 78, 90, 93, 109, 110, 128, 143, 146, 155, 155, 170, 177, 187, 197, 200, 220, 224, 226, 236, 253, 258, 268, 277, 284, 296, 296, 301, 316, 324, 325, 338, 370, 376, 386, 394, 399, 401, 436, 442, 445, 448, 456, 463, 479, 490, 513, 517, 567, 580, 582, 601, 616, 623, 629, 632, 669, 712, 752, 812, 844, 897], "ζ = 1/4*": [34, 60, 70, 88, 89, 95, 97, 103, 104, 111, 129, 138, 147, 149, 162, 171, 179, 188, 188, 194, 215, 223, 224, 243, 251, 256, 267, 273, 279, 288, 298, 307, 318, 323, 331, 350, 368, 368, 389, 399, 402, 403, 426, 430, 442, 447, 452, 461, 478, 481, 521, 537, 571, 580, 582, 588, 619, 629, 630, 639, 663, 704, 747, 794, 858, 890], "ζ = 1/2": [67, 67, 88, 88, 94, 94, 116, 116, 124, 124, 133, 133, 155, 155, 159, 159, 184, 184, 198, 198, 212, 212, 235, 235, 246, 246, 266, 266, 278, 278, 301, 301, 321, 321, 349, 349, 378, 378, 392, 392, 404, 404, 415, 415, 444, 444, 463, 463, 468, 468, 537, 537, 579, 579, 581, 581, 625, 625, 640, 640, 673, 673, 765, 765, 875, 875]}}, "density_of_states": {"bin_width_cm-1": 50, "percent_of_modes": [1, 6, 9, 8, 10, 8, 8, 7, 9, 7, 6, 6, 2, 3, 2, 3, 1, 2], "percent_imaginary": 1.3}, "mean_frequency_cm-1": null, "zero_point_energy_meV_per_atom": null, "vibrational_entropy_J_per_K_mol_atoms": null, "isochoric_heat_capacity_J_per_K_mol_atoms": null}, "ground_state": {"method": "r²SCAN", "program": "our DFT code", "energy_above_hull_meV_per_atom": 61, "magnetic_order": "none"}, "notes_on_the_results": {"notes": ["There are imaginary modes at 2 of the 6 wavevectors that were calculated. The lowest calculated mode is 90i cm⁻¹ at q = (1/2, 1/2, 0). It has 77% of its kinetic energy on O and 20% on Y. O moves furthest. So the crystal would distort at 0 K, unless zero-point motion prevents it. Heat can make such a structure stable, which harmonic phonons can't show.", "The sums over the modes don't count as values, since they need every mode to be real. With every imaginary mode, which is 1.3% of all, taken as a real one of the same size, the sums over the zone give a mean frequency of 363 cm⁻¹, a zero-point energy of 67.4 meV per atom, and at 298 K an entropy of 19.9 and a heat capacity of 18.9 J/(K·mol of atoms). The lowest gap in the spectrum runs from 812 to 841 cm⁻¹.", "The remaining notes are on the crystal's structure and ground state.", "The crystal lies 61 meV per atom above another structure of this formula, one built by analogy with a form of Nd₂Ti₂O₇, in space group P2_1.", "Another structure of this formula, a measured one (COD 4030878) in space group Fd-3m, lies 52 meV per atom below the crystal."]}, "run_times": {"this_property": ["Our DFT code, r²SCAN single point, 45 runs (22 atoms, 48 k-points): 40 to 75 s each on 4 vCPUs (Intel Xeon), summing to 45 min.", "Our DFT code, r²SCAN single point, 132 runs (44 atoms, 24 k-points): 10 to 73 s each on 16 vCPUs, summing to 66 min.", "Our DFT code, r²SCAN DFPT permittivity and Born charges with their ground state (22 atoms, 48 k-points, further k-points of its own for the field's response): 31 s on 16 vCPUs (Intel Xeon).", "phonopy, phonon spectrum and thermal properties from given force constants (22 atoms): 17 s on 4 vCPUs (Intel Xeon).", "phonopy, phonon density of states from given force constants (22 atoms): 5 s on 4 vCPUs (Intel Xeon).", "phonopy, phonon dispersion from given force constants (22 atoms): 2 s on 4 vCPUs (Intel Xeon).", "Together these used 21 vCPU-hours."]}}